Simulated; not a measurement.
{"formula": "Zn2MnSbO6", "space_group": "P2_1/m", "property": "effective masses", "method": {"name": "r²SCAN+U without spin–orbit coupling or phonons, as the bare bands' conductivity masses, averaged over each edge's carriers at 300 K", "program": "The DFT code and BoltzTraP2 26.3.1"}, "notes": ["A carrier's mass is the harmonic mean over directions.", "The distance to the next band is the least at one k-point, among the states within 0.1 eV of the edge.", "The moments are held in their order, which a real crystal may have lost at 300 K. Another order, even of nearly the same energy, can halve or double a heavy mass.", "Values are capped at 50 mₑ. A heavier mass is only rough, and the interpolation's noise can make it far too light.", "These masses can depend strongly on the U, and with the same U two codes differed by a quarter in one of our tests. Real carriers in such a crystal may hop as small polarons, which are left out.", "The remaining notes are on the crystal's structure and ground state.", "In our tests on oxides, the gap in r²SCAN with a U missed measured ones by 0.5 eV on average, and was about as often too wide as too narrow.", "r²SCAN+U can choose the wrong magnetic order, or give one to a crystal that really has none."], "caution": "Some of these results are doubtful; see the notes after them.", "structure": {"cell": {"a": 5.25, "b": 7.557, "c": 5.279, "beta": 93.97}, "sites": [["Zn", "2e", 0.0156, 0.25, 0.5403], ["Zn", "2e", 0.5545, 0.25, 0.0217], ["Mn", "2a", 0, 0, 0], ["Sb", "2d", 0.5, 0, 0.5], ["O", "2e", 0.4123, 0.25, 0.6286], ["O", "2e", 0.9196, 0.25, 0.8988], ["O", "4f", 0.1931, 0.5714, 0.6547], ["O", "4f", 0.3219, 0.0634, 0.169]], "relaxed_in": "r²SCAN+U (U = 1.7 eV on Mn)", "starting_structure": "a calculated one from the Alexandria database"}, "values": {"electron_mass_mₑ": 1.9, "electron_masses_by_direction_mₑ": {"along b": 0.79, "along a": 3.2, "normal to the ab plane": "over 50"}, "electron_density_of_states_mass_mₑ": 3.2, "effective_density_of_conduction_states_at_300_K_per_cm3": 1.4e+20, "distance_to_the_next_conduction_band_of_its_spin_eV": 1.32, "hole_mass_mₑ": 4.6, "hole_masses_by_direction_mₑ": {"along b": 3.0, "along a": 3.1, "normal to the ab plane": "over 50"}, "hole_density_of_states_mass_mₑ": 5.1, "effective_density_of_valence_states_at_300_K_per_cm3": 2.9e+20, "distance_to_the_next_valence_band_of_its_spin_eV": 0.24}, "ground_state": {"method": "r²SCAN+U", "program": "dft", "energy_above_hull_meV_per_atom": 85, "magnetic_order": "antiferromagnetic"}, "notes_on_the_results": {"notes": ["Electrons: 0.79 mₑ along b, 3.17 along a and 220 normal to the ab plane, with a harmonic mean of 1.90. Their density-of-states mass, with all bands and valleys, is 3.17 mₑ. At the edge's own wavevector, the next band of its spin lies 1.55 eV higher. Among the states within 0.1 eV of the edge, that vertical distance falls to about 1.32 eV.", "Holes: 3.03 mₑ along b, 3.13 along a and 270 normal to the ab plane, with a harmonic mean of 4.59. Their density-of-states mass, with all bands and valleys, is 5.06 mₑ. At the edge's own wavevector, the next band of its spin lies 0.48 eV lower. Among the states within 0.1 eV of the edge, that vertical distance falls to about 0.24 eV.", "The gap of these bands, 0.91 eV, is well under HSE06's, 2.29, but HSE06 can overstate the gaps of such compounds, so either may be the nearer.", "The magnetic cell is twice as large as the crystal's primitive cell. That folds the bands, so the next band can be the same one, brought from another wavevector."], "on_the_method": {"known_error": "We have no test on magnets or on bands as narrow as its holes', whose masses depend strongly on the functional and the U, and whose real carriers often hop as small polarons."}}, "run_times": {"this_property": ["r²SCAN+U single point with band energies, 6 runs (40 atoms, 96 k-points, spin-polarised): from 22 s (bands at 1 k-point) to 3.6 min (bands at 320 k-points) on 16 vCPUs (AMD EPYC), summing to 13 min.", "BoltzTraP2, band interpolation and Boltzmann transport (40 atoms, 6 bands, 542 irreducible k-points): 4 s on 4 vCPUs (AMD EPYC).", "Together these used 3.5 vCPU-hours."]}}